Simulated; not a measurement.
{"formula": "Ag2Nb3AsS6", "space_group": "Amm2", "property": "optical response and colour of a metal", "method": {"name": "r²SCAN", "program": "dft", "known_error": "In our tests on 21 metals, its reflectance near 633 nm missed the measured one by 4 percentage points in the median, but by 19 to 28 in copper, TiN and AuAl₂, and in an earlier test by 38 in VN."}, "notes": ["The spectrum is that of independent particles, without local fields or spin–orbit coupling. The free electrons' damping isn't calculated, but taken as 0.1 eV. The transitions between bands are smeared by 0.1 eV, and their lifetimes, which would smooth peaks and dips, are left out.", "A reflectance is a flat surface's at normal incidence, and the colour is that of its mirror reflection in daylight. They and ε are means over polarisations. The film is free-standing and has that mean ε, and the sunlight is AM1.5G. The sphere is far smaller than the wavelength, and a value for a range is a mean over photon energy.", "The lowest plasmon is taken as the first energy at which ε₁ rises through zero with an ε₂ under 2, or under 5 if that zero is sharp. The strongest peak of energy loss can lie far higher. Over 8 eV ε₁ often grazes zero, so the plasmon can be many eV wide, and another zero could have counted. Its energy hasn't been tested against measurement."], "structure": {"cell": {"a": 8.105, "b": 9.904, "c": 5.756}, "sites": [["Ag", "4d", 0, 0.1733, 0], ["Nb", "2b", 0.5, 0, 0.0492], ["Nb", "4e", 0.5, 0.1669, 0.5564], ["As", "2a", 0, 0, 0.366], ["S", "4c", 0.3104, 0, 0.382], ["S", "8f", 0.3054, 0.1675, 0.8897]], "relaxed_in": "r²SCAN", "starting_structure": "a calculated one, made by putting other elements into a structure from the Materials Project or the Crystallography Open Database and relaxing it with the learned potential PET-OMat"}, "values": {"unscreened_plasma_energy_of_free_electrons_eV": 2.31, "least_unscreened_plasma_energy_over_polarisations_eV": 1.49, "polarisation_of_plasmon_and_onset": "along c", "lowest_plasmon_eV": 20.29, "interband_onset_eV": null, "reflectance_percent": {"450 nm": 44, "550 nm": 37, "633 nm": 39, "650 nm": 38}, "permittivity_at_633_nm": {"ε1": 16, "ε2": 7.0}, "interband_ε2": {"0.5 eV": 22, "0.75 eV": 10, "1 eV": 5.2, "1.25 eV": 2.3, "1.5 eV": 0.74, "2 eV": 8.0, "3 eV": 14, "5 eV": 12}, "colour_CIELAB": {"L*": 68, "a*": 2, "b*": -6, "C*": 6}, "sunlight_absorbed_by_an_opaque_piece_percent": 64, "daylight_through_a_10_nm_film_percent": 38, "width_of_hyperbolic_range_eV": 0.0, "absorption_of_a_small_sphere_in_water_um2_per_um3": {"400 to 700 nm": 8.0, "700 to 1350 nm": 5.3}, "mean_interband_ε2_from_800_to_2500_nm": 6.8}, "ground_state": {"method": "r²SCAN", "program": "dft", "energy_above_hull_meV_per_atom": 62, "magnetic_order": "none"}, "notes_on_the_results": {"notes": ["The free electrons' plasma energy is 2.31 eV (1.5 along a, 2.6 along b and 2.7 along c). The plasmon is given for light polarised along c, where the crystal conducts best. That polarisation's ε₁ first rises through zero at 0.96 eV, but with an ε₂ of 4.4 that is too damped to count as a plasmon. With such a loss a zero counts only if its width is under a fifth of its energy, and this one's width is 0.33 eV. The lowest zero that is sharp, or has little loss, is the plasmon at 20.29 eV. By axis, the lowest plasmons are: 1.05 eV (a zero at 0.10 eV is too damped) along a, none under 8 eV (a zero at 0.75 eV is too damped) along b and none under 8 eV (a zero at 0.96 eV is too damped) along c.", "Up to 8 eV, the mean ε₂ of the transitions between bands has local peaks of 15 at 2.8 eV and 12 at 4.8 eV. For light polarised along c, the ε₂ of the transitions between bands is already over 1 at 0.3 eV, the lowest energy that is looked at, so no onset is given. But it falls under 1 higher up. Counting only energies below 5 eV, it stays there longest from 1.39 eV, and that stretch ends at 1.71 eV. A clear window, in which it stays under 1 just above the plasmon, is looked for only where the plasmon lies under 5 eV.", "At 633 nm, depending on the polarisation, it reflects 37% along a, 41% along b and 37% along c, a contrast of 4 points.", "Between 0.5 and 5 eV, a small sphere of it in water absorbs with its most prominent peak at 0.98 eV, where its cross-section for each volume is 15 μm² per μm³ and ε is −2.1 + 4.1i for the polarisation that absorbs most. By 5 eV that cross-section has risen further, to 34. The sphere's plasmon needs ε₁ near −3.5 and a small ε₂.", "From 5.58 eV to 6.20 eV, ε₁ is negative for one polarisation and positive for another, and that is the widest of several such stretches. But to count as hyperbolic it has to be larger in size than ε₂ in both, and no such range is 0.05 eV wide. Within that stretch it comes nearest at 6.08 eV, where ε is 2.7 + 15i along a, −0.72 + 7.2i along b and −1.0 + 7.0i along c."]}, "run_times": {"this_property": ["r²SCAN single point with independent-particle optics (12 atoms, 288 k-points, 144-point k-mesh for the optics, 147 bands, k·p interpolation between the k-points): 1.8 min on 4 vCPUs (AMD EPYC)."]}}